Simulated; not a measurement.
{"material": "amorphous Si₅₄N₄₆ at 2.725 g/cm³", "nominal_atomic_percent": {"N": 46.0, "Si": 54.0}, "how_its_cells_were_made": "Learned potentials (NEPs) cooled 6 melts of about 100 atoms (starting temperature 3600 to 4200 K) at 6.3 to 29 K/ps, at the stated density. Of several coolings of each, the amorphous one of lowest energy was annealed by the learned potential PET-MAD. The amorphous ones were 6 from NEP89. VASP, in r²SCAN+rVV10 without spin, then relaxed each glass's atoms at 0 K. Springs hindered gas molecules from forming while it was hot. The density is an input. So fast a quench leaves far more dangling bonds than a real film has, and the composition may really crystallise or unmix.", "cell": "Number 6 of 6. One cell's values scatter about the glass's.", "atoms_in_the_cell": {"N": 46, "Si": 54}, "structure": {"method": "A learned potential's quench, last relaxed in r²SCAN+rVV10 by our DFT code.", "cubic_cell_side_angstrom": 10.961, "positions_angstrom": {"N": [[7.21, 0.37, 7.48], [9.46, 6.09, 3.72], [0.44, 3.09, 7.36], [0.03, 10.72, 1.16], [3.04, 5.32, 5.07], [10.1, 4.37, 9.61], [9.26, 10.91, 5.72], [5.22, 5.59, 6.44], [8.65, 3.0, 7.62], [9.0, 6.03, 7.34], [1.89, 7.82, 4.82], [5.26, 3.61, 4.43], [10.08, 1.62, 9.86], [7.01, 7.44, 4.64], [4.52, 8.2, 5.43], [1.26, 5.75, 2.93], [0.44, 3.34, 4.46], [3.08, 7.01, 7.41], [0.07, 7.15, 8.26], [0.53, 5.68, 5.85], [1.91, 1.71, 0.12], [2.59, 9.88, 6.59], [1.52, 1.81, 2.88], [3.88, 10.75, 10.33], [7.55, 4.73, 5.37], [3.68, 10.7, 4.02], [10.15, 5.81, 0.99], [10.93, 9.95, 7.9], [10.65, 2.93, 1.26], [9.69, 1.52, 3.36], [3.2, 3.84, 7.49], [7.2, 1.95, 9.68], [8.44, 8.88, 7.57], [2.22, 1.11, 8.37], [5.94, 3.15, 7.38], [8.04, 10.37, 10.11], [10.77, 8.33, 10.71], [2.26, 1.6, 5.74], [7.28, 2.67, 2.49], [2.42, 8.83, 0.92], [10.34, 8.29, 5.66], [0.83, 10.46, 4.59], [4.39, 2.41, 9.71], [0.02, 8.37, 2.57], [6.91, 1.49, 4.99], [1.84, 9.43, 9.29]], "Si": [[7.22, 3.76, 1.08], [5.86, 7.16, 5.94], [7.49, 0.15, 5.72], [2.02, 2.59, 4.35], [7.49, 9.97, 8.52], [10.17, 0.13, 4.29], [6.01, 4.15, 5.89], [5.83, 2.21, 10.75], [5.06, 10.94, 0.66], [3.99, 8.38, 1.69], [2.6, 4.81, 2.03], [10.89, 4.05, 5.92], [3.08, 1.25, 9.87], [6.1, 2.22, 3.74], [4.36, 6.1, 1.25], [7.84, 6.0, 4.05], [4.36, 0.89, 2.74], [2.05, 2.44, 7.27], [0.32, 8.65, 9.07], [0.76, 9.1, 1.01], [10.12, 2.92, 8.61], [10.6, 6.33, 2.57], [9.9, 9.91, 2.38], [4.6, 9.17, 3.92], [2.41, 10.93, 5.2], [3.67, 4.11, 4.0], [9.71, 4.19, 0.42], [7.7, 10.13, 2.41], [1.66, 10.46, 7.94], [1.65, 6.12, 4.58], [2.97, 8.24, 6.15], [0.2, 1.41, 0.33], [8.35, 1.36, 2.2], [8.76, 4.36, 6.5], [8.48, 1.09, 10.5], [3.51, 5.42, 6.7], [9.53, 7.11, 10.93], [10.55, 6.87, 6.61], [7.3, 7.45, 0.54], [9.89, 6.0, 8.98], [3.16, 9.18, 10.33], [4.88, 5.53, 9.91], [10.93, 2.58, 2.96], [7.2, 2.09, 7.96], [7.6, 7.32, 7.52], [9.77, 9.59, 6.69], [4.63, 3.59, 8.47], [6.93, 9.69, 0.35], [0.52, 8.76, 4.38], [6.87, 9.2, 4.32], [6.33, 7.46, 9.38], [3.78, 7.29, 9.02], [6.56, 5.77, 2.03], [2.6, 2.32, 1.63]]}}, "density": {"method": "It's an input.", "g_per_cm3": 2.73}, "pressure": {"method": "The static pressure at that density, in r²SCAN+rVV10 by our DFT code.", "known_error": "It was within 1.5 GPa of VASP's in 19 films. It depends on the quench, and isn't a prediction of a deposited film's stress.", "gpa": -2.9}, "thermal_conductivity": {"method": "Calculated by the harmonic theory of Allen and Feldman, in r²SCAN+rVV10 without spin, by our plane-wave PAW DFT code. That relaxed the cell's atoms again at its volume, to 0.003 eV/Å, and found its force constants by perturbation theory, at 500 eV and the k-point (¼, ¼, ¼). They were interpolated to 4×4×4 wavevectors. The long-ranged forces of the Born charges are left out in this cell, and the levels there are smeared by 0.05 eV. A mode's diffusivity sums its couplings to the others by the heat flux, and we gave that sum's delta function a Gaussian's standard deviation of 1.6 meV, which is four spacings of the lower half of the modes. The modes have Bose–Einstein statistics, and the structure is frozen at every temperature. Anharmonicity, the long free paths of sound waves, any electrons' heat and a film's interfaces are left out.", "known_error": "It failed its check, and can read far too low. For 17 films of silicon nitride, silicon and carbon at room temperature, it gave a median 0.7 of the measured value, and 0.4 to 1.0 for eight in ten. It told them apart no better than one constant does. Hydrogenated silicon came out at a third of the measured value, and a bulk diamond-like carbon at under a tenth. Three carbon films read 0.8 to 1.5 at room temperature, and 0.4 to 0.9 at 100 K.", "cautions": ["Some of these results are doubtful; see the notes after them."], "at_300_k_w_per_m_k": 1.11, "along_x_y_and_z_at_300_k_w_per_m_k": [1.07, 1.14, 1.12], "by_temperature_w_per_m_k": {"100 K": 0.48, "150 K": 0.732, "200 K": 0.906, "250 K": 1.03, "300 K": 1.11, "400 K": 1.21, "500 K": 1.27, "600 K": 1.31}, "notes_on_the_results": {"cautions": ["In this cell, halving or doubling the Gaussian changes the value at 100 K by 17%.", "Its response to a field was very uneven, or off by over 10% by the program's estimate, so it was run again without the field."]}}, "run_times": ["r²SCAN+rVV10 relaxation, perturbation theory with a field and Allen–Feldman sums in our DFT code (100 atoms): 456 s on 16 vCPUs (AMD EPYC).", "r²SCAN+rVV10 relaxation, perturbation theory and Allen–Feldman sums in our DFT code (100 atoms): 459 s on 16 vCPUs (AMD EPYC)."]}